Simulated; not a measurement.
{"formula": "GaAs", "space_group": "F-43m", "property": "sound speeds, the Debye temperature, and rough estimates of the thermal conductivity", "method": {"name": "Christoffel's equation for sound, starting from the crystal as relaxed in PBEsol", "program": "dft", "run_in": "PBEsol", "by_quantity": ["Debye temperature, longitudinal speed of sound, transverse speed of sound: PBEsol, from the elastic constants"], "in_general": "The elastic constants, from strained cells in the ground state's own method, give the speeds and the Debye temperature. Cahill's model gives the conductivity of a glass, and Slack's formula a rough one for the crystal, with no scattering calculated and the anharmonicity guessed from Poisson's ratio. In our test on 51 measured crystals, with r²SCAN's elastic constants, Slack's was typically off by a factor of 2.6, either way. The ground state's own program gives the stresses. Our own scripts fit the elastic constants to them, and apply the published formulas."}, "structure": {"cell": {"a": 5.658}, "sites": [["Ga", "4a", 0, 0, 0], ["As", "4c", 0.25, 0.25, 0.25]], "relaxed_in": "PBEsol", "starting_structure": "a measured one from the Crystallography Open Database"}, "values": {"longitudinal_sound_speed_of_a_polycrystal_in_km/s": 4.89, "shear_sound_speed_of_a_polycrystal_in_km/s": 2.85, "Debye_mean_of_the_sound_speeds_in_km/s": 3.14, "highest_sound_speed_in_any_direction_in_km/s": 5.19, "lowest_sound_speed_in_any_direction_in_km/s": 2.38, "acoustic_impedance_of_a_polycrystal_in_MRayl": 25.9, "Debye_temperature_from_the_elastic_constants_in_K": 331, "least_lattice_thermal_conductivity_at_300_K_by_Cahill's_model_in_W/(m_K)": 0.68, "lattice_thermal_conductivity_at_300_K_by_Slack's_formula_in_W/(m_K)": 23.3}, "notes_on_the_results": {"notes": ["Sound, from the elastic constants by the DFT code's PBEsol: in a polycrystal 4.89 km/s lengthwise and 2.85 in shear, from a bulk modulus of 69.3 GPa, a shear modulus of 43.2 GPa and a density of 5.30 g/cm³. Its acoustic impedance is 25.9 MRayl.", "The three waves' speeds in km/s are 4.54, 3.22 and 3.22 along a. Over all directions they range from 2.38 to 5.19.", "Debye temperature: 331 K, from a mean speed of 3.14 km/s, which is over the single crystal's directions and weights the slowest waves most.", "Cahill's model gives 0.68 W/(m K) at 300 K for the conductivity that its lattice would have as a glass, which is roughly the least that it could have.", "Slack's formula gives 23 W/(m K) at 300 K, for 2 atoms in the primitive cell and a Grüneisen parameter of 1.46, which is only guessed from Poisson's ratio, 0.24. No scattering of phonons was calculated."]}, "run_times": {"this_calculation": ["PBEsol relaxation in a fixed cell for the elastic constants, 2 runs (2 atoms, 20×20×20 k-mesh, 3 steps): 13 to 34 s each on 16 vCPUs (Intel Xeon)."]}}